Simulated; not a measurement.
{"formula": "Mg2CuAg", "space_group": "P4/mmm", "property": "optical response and colour of a metal", "method": {"name": "r²SCAN", "program": "dft", "known_error": "In our tests on 21 metals, its reflectance near 633 nm missed the measured one by 4 percentage points in the median, but by 19 to 28 in copper, TiN and AuAl₂, and in an earlier test by 38 in VN."}, "notes": ["The spectrum is that of independent particles, without local fields or spin–orbit coupling. The free electrons' damping isn't calculated, but taken as 0.1 eV. The transitions between bands are smeared by 0.1 eV, and their lifetimes, which would smooth peaks and dips, are left out.", "A reflectance is a flat surface's at normal incidence, and the colour is that of its mirror reflection in daylight. They and ε are means over polarisations. The film is free-standing and has that mean ε, and the sunlight is AM1.5G. The sphere is far smaller than the wavelength, and a value for a range is a mean over photon energy. The dip is the lowest clear local minimum from 390 to 750 nm, and its place is only rough.", "r²SCAN puts the filled d bands of Cu and Ag too high, so any transitions from them begin too low, in a true metal by some tenths of an eV.", "The lowest plasmon is taken as the first energy at which ε₁ rises through zero with an ε₂ under 2, or under 5 if that zero is sharp. The strongest peak of energy loss can lie far higher. Over 8 eV ε₁ often grazes zero, so the plasmon can be many eV wide, and another zero could have counted. Its energy hasn't been tested against measurement."], "values": {"unscreened_plasma_energy_of_free_electrons_eV": 8.53, "polarisation_of_plasmon_and_onset": "none, as they are those of the mean ε", "lowest_plasmon_eV": 9.48, "interband_onset_eV": null, "reflectance_percent": {"450 nm": 82, "550 nm": 79, "633 nm": 72, "650 nm": 71}, "permittivity_at_633_nm": {"ε1": -17, "ε2": 21}, "dip_in_reflectance": {"wavelength_nm": 690, "reflectance_percent": 70}, "interband_ε2": {"0.5 eV": 12, "0.75 eV": 21, "1 eV": 11, "1.25 eV": 10, "1.5 eV": 13, "2 eV": 20, "3 eV": 4.2, "5 eV": 2.5}, "plasmonic_quality_−ε1/ε2_at_633_nm": 0.79, "colour_CIELAB": {"L*": 91, "a*": -3, "b*": -2, "C*": 4}, "sunlight_absorbed_by_an_opaque_piece_percent": 18, "daylight_through_a_10_nm_film_percent": 21, "width_of_hyperbolic_range_eV": 0.0, "absorption_of_a_small_sphere_in_water_um2_per_um3": {"400 to 700 nm": 12, "700 to 1350 nm": 3.1}, "mean_interband_ε2_from_800_to_2500_nm": 14}, "structure": {"cell": {"a": 4.539, "c": 3.238}, "sites": [["Mg", "2e", 0, 0.5, 0.5], ["Cu", "1a", 0, 0, 0], ["Ag", "1c", 0.5, 0.5, 0]], "relaxed_in": "r²SCAN", "starting_structure": "a calculated one from the Alexandria database"}, "ground_state": {"method": "r²SCAN", "program": "dft", "energy_above_hull_meV_per_atom": 45, "magnetic_order": "none"}, "notes_on_the_results": {"notes": ["With the transitions between bands, the lowest plasmon lies at 9.48 eV, where the mean ε₁ rises through zero and ε₂, with the free electrons' part, is 1.2.", "Up to 8 eV, the mean ε₂ of the transitions between bands has local peaks of 21 at 0.8 eV, 20 at 2.0 eV and 4.3 at 4.2 eV. It is already over 1 at 0.3 eV, the lowest energy that is looked at, so no onset is given. A clear window, in which it stays under 1 just above the plasmon, is looked for only where the plasmon lies under 5 eV.", "At 633 nm, depending on the polarisation, it reflects 71% across c and 74% along c, a contrast of 2 points by the unrounded values.", "The absorption of a small sphere of it in water has no strong, clear peak between 0.5 and 5 eV, but rises to 208 μm² per μm³ by 5 eV. The sphere's plasmon needs ε₁ near −3.5 and a small ε₂."]}, "run_times": {"this_property": ["r²SCAN single point with independent-particle optics (4 atoms, 882 k-points, 441-point k-mesh for the optics, 51 bands, k·p interpolation between the k-points): 40 s on 4 vCPUs (Intel Xeon)."]}}